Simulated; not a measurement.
{"formula": "RhV2Te6", "space_group": "C2/m", "property": "magnetic ground state among collinear orders", "method": {"name": "r²SCAN+rVV10", "program": "dft", "known_error": "On metals of V to Ni other than oxides and halides in our tests, it told rightly whether a magnet has a net moment or is an antiferromagnet in 82 of 96, made strong magnets' net moments 14% too large on average, and gave moments to 13 of 22 that have no magnetic order. Its competing phases and elements may have used any of our builds. Put on one zero, their energies agreed within 0.13 meV per atom in nine of ten, but about one magnetic run in fifty ended in another state."}, "notes": ["The moments are spins alone, and a site's is that within a sphere whose radius is about 0.4 of its atom's shortest bond.", "A label such as Te1 counts that element's sites, in the structure's order.", "The values with spin–orbit coupling rest on a further run, with no atom moved and the spins started along c. All the others leave it out.", "Plain r²SCAN's moments in the antiferromagnetic metals that we tested were about right where the measured ones are large, but 1 to 2 μB too high where those are about 2 μB or less. Plain r²SCAN also gives moments, small or large, to many metals that have no magnetic order."], "caution": "Some of these results are doubtful; see the notes after them.", "values": {"magnetic_order": "antiferromagnetic", "kind_of_order_is_decided_in_this_method": true, "net_moment_μB_per_formula_unit": 0.0, "site_moments_μB": {"V": [1.56, -1.56], "Te1": [0.11, -0.11], "Te2": [0.11, -0.11], "Te3": [0.06, -0.06]}, "with_spin_orbit": {"sizes_of_spin_moments_μB": {"V": 1.55}}, "without_it_on_the_same_k_points": {"sizes_of_spin_moments_μB": {"V": 1.55}}, "list_of_orders": [{"order": "the ground state's order (spins opposed in none of the V–V pairs at 3.80 Å, none at 4.41 Å, all at 5.44 Å and all at 6.34 Å)", "energy_meV_per_magnetic_atom": -17.9}, {"order": "spins opposed in none of the V–V pairs at 3.80 Å, none at 4.41 Å, all at 5.44 Å and none at 6.34 Å", "energy_meV_per_magnetic_atom": -11.8}, {"order": "spins opposed in none of the V–V pairs at 3.80 Å, none at 4.41 Å, none at 5.44 Å and all at 6.34 Å", "energy_meV_per_magnetic_atom": -7.8}, {"order": "parallel spins", "energy_meV_per_magnetic_atom": 0}, {"order": "spins opposed in all of the V–V pairs at 3.80 Å, half at 4.41 Å, none at 5.44 Å and all at 6.34 Å", "energy_meV_per_magnetic_atom": 70}]}, "structure": {"cell": {"a": 14.173, "b": 3.801, "c": 9.061, "beta": 109.62}, "sites": [["Rh", "2a", 0, 0, 0], ["V", "4i", 0.3598, 0, 0.7072], ["Te", "4i", 0.01, 0, 0.3059], ["Te", "4i", 0.2868, 0, 0.3757], ["Te", "4i", 0.363, 0, 0.9917]], "relaxed_in": "r²SCAN+rVV10", "starting_structure": "a calculated one from the Open Quantum Materials Database"}, "ground_state": {"method": "r²SCAN+rVV10", "program": "dft", "energy_above_hull_meV_per_atom": 107}, "notes_on_the_results": {"notes": ["By their coarse meshes of k-points, the list's energies can be several meV off.", "Spins are parallel out to 4.42 Å, and opposed in all of the V–V pairs at 5.46 Å and in all at 6.32 Å. The spins form (100) layers 2.9 to 3.7 Å apart, two up and two down.", "This is the lowest state found from 13 collinear starts. The list's distances and energies, per V, are from rougher runs with fewer k-points, on the structure relaxed from parallel spins. With the two compared states relaxed and with the full k-points, this state lies 19.3 meV per V below parallel spins. The list leaves out further states, from +14.1 up."]}}